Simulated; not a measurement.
{"formula": "FeGeSbO6", "space_group": "P-31c", "property": "electric field gradients and quadrupole couplings", "method": {"name": "r²SCAN+U (U = 2.5 eV on Fe)", "program": "dft", "known_error": "In our tests on 74 crystals, none a known magnet or with a U, 83 quadrupole couplings lay typically 10% from the measured ones, but small ones can be far off, and in four salts with nearly degenerate d orbitals Fe's Mössbauer splittings were mostly 1.6 to 3 times too large."}, "notes": ["The gradients are for atoms at rest. Vzz is the tensor's principal value of largest size. A coupling is the size of eQVzz/h, for the isotope's tabulated quadrupole moment Q (Stone, IAEA, INDC(NDS)-0833, 2021).", "Spin–orbit coupling is left out, which can move the gradients at and beside Sb. In our tests it moved some heavy elements' by next to nothing, and Bi's in Bi₂Se₃ by over half.", "The gradients are those of the magnetic state, whose order, uneven filling of the orbitals or slight distortion can give a site a gradient or an asymmetry that the structure's symmetry forbids. Where it makes a site's atoms differ, the largest is given. An NQR line leaves out the hyperfine field of that order, which would split it.", "The remaining notes are on the crystal's structure and ground state.", "In our tests on oxides, the gap in r²SCAN with a U missed measured ones by 0.5 eV on average, and was about as often too wide as too narrow.", "r²SCAN+U can choose the wrong magnetic order, or give one to a crystal that really has none."], "caution": "The crystal's structure or ground state is in some doubt; see the notes after the results.", "structure": {"cell": {"a": 4.989, "c": 8.764}, "sites": [["Fe", "2b", 0, 0, 0], ["Ge", "2c", "1/3", "2/3", 0.25], ["Sb", "2d", "2/3", "1/3", 0.25], ["O", "12i", 0.013, 0.3519, 0.1309]], "relaxed_in": "r²SCAN+U (U = 2.5 eV on Fe)", "starting_structure": "a calculated one from the Alexandria database"}, "values": {"sites": {"Fe": {"Vzz_1e21_V_per_m2": -0.64, "asymmetry": 0.0}, "Ge": {"Vzz_1e21_V_per_m2": 1.93, "asymmetry": 0.0, "isotope": "73Ge", "quadrupole_coupling_size_MHz": 9.13, "highest_NQR_line_MHz": 1.52}, "Sb": {"Vzz_1e21_V_per_m2": 5.67, "asymmetry": 0.0, "Vzz_axis": "along c", "isotope": "121Sb", "quadrupole_coupling_size_MHz": 74.5, "highest_NQR_line_MHz": 22.3}, "O": {"Vzz_1e21_V_per_m2": -11.2, "asymmetry": 0.12, "isotope": "17O", "quadrupole_coupling_size_MHz": 6.95, "highest_NQR_line_MHz": 2.08}}}, "ground_state": {"method": "r²SCAN+U", "program": "dft", "energy_above_hull_meV_per_atom": 72, "magnetic_order": "antiferromagnetic"}, "notes_on_the_results": {"notes": ["By Löwdin's projections, Sb's p orbital along the axis of Vzz holds 0.58 electrons, and the two across it 0.58 each on average. These counts move charge from anions to cations, so they compare only between sites with like neighbours, and to about 0.03 electron. In our tests an imbalance of under 0.2 electron followed the gradient poorly.", "The remaining notes are on the crystal's structure and ground state.", "Another structure of this formula, one built by analogy with a form of CrGeSbO₆, in space group P4_2nm, lies 63 meV per atom below the crystal."]}, "run_times": {"this_property": ["r²SCAN+U single point with electric field gradients (18 atoms, 320 k-points, spin-polarised): 18 s on 16 vCPUs (AMD EPYC).", "r²SCAN+U single point (18 atoms, 320 k-points, spin-polarised): 24 s on 16 vCPUs (AMD EPYC).", "Together these used 11 vCPU-minutes."]}}